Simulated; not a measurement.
{"formula": "Sr4Ti3IrO12", "space_group": "P4/m", "property": "surface energy and band edges", "of": {"face": "(1 0 0)", "terminations": ["2 O, with Sr2Ti2O2 at 1.25 Å beneath it as cut", "2 O, with Sr2TiIrO2 at 1.27 Å beneath it as cut"]}, "method": {"name": "r²SCAN on a slab", "program": "dft", "known_error": "Magnets with a gap are untested, and on ten faces of other crystals ionisation energies were on average 0.8 eV too low in r²SCAN and 0.4 eV off in HSE06, and up to 1.7 and 1.1 too low."}, "notes": ["The slab was started in the crystal's magnetic order, and no other was tried at the face.", "The moments are sizes, for each element's outermost atoms, however deep those lie. Each is within a sphere whose radius is about 0.4 of its atom's shortest bond, so a change in that bond at the face changes the value by that alone.", "The cut breaks 27.6 Sr–O (2.75 to 2.94 Å), 6.9 Ti–O (1.94 to 1.96 Å) and 2.3 Ir–O (1.97 Å) bonds per nm², for the two new faces together.", "The slab's two sides differ, so its energy and stress are their means, and any pair of numbers is in the order of the terminations.", "The slab's atoms weren't shaken in DFT, so any distortion that orders the orbitals at the face may have been missed. In our tests with a U on six faces whose ions have a choice of orbitals, shaking lowered two surface energies, by 12 and 23%.", "The slab is bare and stoichiometric. A learned potential (PET-OMat) chose its cut and starting positions, from which r²SCAN relaxed it, with its middle held. A reconstruction may have been missed.", "The remaining notes are on the crystal's structure and ground state.", "The ground state's band edges weren't searched for again with spin–orbit coupling, so its gap with that may be too wide. The ground state's two gaps alone don't show whether spin–orbit coupling has inverted the bands.", "With spin–orbit coupling a gap in r²SCAN is usually too narrow, unless the bands are inverted, so it needn't be nearer the real one than the gap without.", "The magnetic orders were compared without spin–orbit coupling, which is strong on Ir, and can change which is lowest.", "r²SCAN can choose the wrong magnetic order, or give one to a crystal that really has none."], "caution": "Some of these results are doubtful; see the notes after them.", "values": {"mean_surface_energy_J_per_m2": 1.32, "ionisation_energy_eV": [5.32, 5.22], "electron_affinity_eV": [5.03, 4.93], "mean_tensile_surface_stress_averaged_over_directions_N_per_m": 0.6, "outer_atoms_move_out_from_slab_middle_A": [{"O": -0.23}, {"O": {"least": -0.27, "greatest": -0.05}}], "moment_within_spheres_of_topmost_atoms_μB": [{"Ir": 0.39}, {"Ir": 0.35}], "their_moment_within_spheres_in_the_crystal_μB": [{"Ir": 0.37}, {"Ir": 0.37}]}, "structure": {"cell": {"a": 5.506, "c": 7.903}, "sites": [["Sr", "4i", 0, 0.5, 0.2444], ["Ti", "1a", 0, 0, 0], ["Ti", "1b", 0, 0, 0.5], ["Ti", "1c", 0.5, 0.5, 0], ["Ir", "1d", 0.5, 0.5, 0.5], ["O", "2g", 0, 0, 0.2496], ["O", "2h", 0.5, 0.5, 0.2441], ["O", "4j", 0.2306, 0.2676, 0], ["O", "4k", 0.2246, 0.7278, 0.5]], "relaxed_in": "r²SCAN", "starting_structure": "a calculated one from the Open Quantum Materials Database", "slab": {"atoms": 120, "thickness_A": 16.5, "surface_cell": {"a": 7.9, "b": 11.01, "gamma": 90.0}}}, "ground_state": {"method": "r²SCAN", "program": "dft", "energy_above_hull_meV_per_atom": 0, "magnetic_order": "antiferromagnetic"}, "notes_on_the_results": {"notes": ["Those differ slightly, which adds to the error of any difference between the runs, and can by itself fail a check.", "A calculation of the band edges in HSE06 failed, since the slab's spins changed in one of its runs.", "The values leave out spin–orbit coupling, which takes the crystal's gap from 0.29 to 0.12 eV, and can move both band edges. If it inverts the bands, the real face may have states that cross the gap.", "The remaining notes are on the crystal's structure and ground state.", "The crystal's relaxation began in space group P-1 with 20 atoms in the primitive cell, and ended within 0.03 Å of the higher symmetry of space group P4/m.", "Without a U, the gap in r²SCAN of a compound with moments on an open d shell can be several times too narrow.", "Spin–orbit coupling takes the ground state's largest spin moment from 0.37 to 0.09 μB."]}, "run_times": {"this_property": ["The learned potential PET-OMat, first guess at the structure, which DFT may not use (40 atoms): 8 s on 4 vCPUs (AMD EPYC).", "The learned potential PET-OMat, screening and relaxations of candidate slabs, 4 runs: from 2.3 min (at most 96 atoms, 1 face) to 17 min (at most 200 atoms, 9 faces) on 16 vCPUs (AMD EPYC), summing to 25 min.", "r²SCAN single point, 16 runs (spin-polarised): from 67 s (40 atoms, 84 k-points) to 30 min (120 atoms, 16 k-points, cell with vacuum) on 16 vCPUs (Intel Xeon), summing to 2.2 h.", "r²SCAN relaxation in a fixed cell, 7 runs (spin-polarised, cell with vacuum): from 5.8 min (120 atoms, 6 k-points, 7 steps) to 23 min (120 atoms, 25 k-points, 6 steps) on 16 vCPUs (Intel Xeon), summing to 88 min.", "HSE06 single point with band energies (40 atoms, 16 k-points, bands at 4 k-points, spin-polarised): 2.1 min on 32 vCPUs (AMD EPYC).", "r²SCAN single point with band energies, 4 runs (spin-polarised): from 26 s (40 atoms, 16 k-points, bands at 1 k-point) to 34 min (120 atoms, 16 k-points, bands at 20 k-points, cell with vacuum) on 16 vCPUs (Intel Xeon), summing to 47 min.", "HSE06 single point, 2 runs (80 atoms, 9 k-points, spin-polarised, cell with vacuum): 12 to 20 min each on 16 vCPUs (Intel Xeon).", "HSE06 single point (80 atoms, 6 k-points, spin-polarised, cell with vacuum): 1.8 h on 32 vCPUs (Intel Xeon).", "Together these used 146 vCPU-hours.", "These runs were for 3 cuts of its faces together."]}}